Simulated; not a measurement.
{"formula": "TlUF5", "space_group": "P2_1/c", "property": "electric field gradients and quadrupole couplings", "method": {"name": "r²SCAN+U (U = 1 eV on uranium)", "program": "dft", "known_error": "In our tests on 74 crystals, none a known magnet or with a U, 83 quadrupole couplings lay typically 10% from the measured ones, but small ones can be far off, and in four salts with nearly degenerate d orbitals Fe's Mössbauer splittings were mostly 1.6 to 3 times too large."}, "notes": ["The gradients are for atoms at rest. Vzz is the tensor's principal value of largest size. A site's number counts its element's sites in the structure's order.", "Spin–orbit coupling is left out, which can move the gradients at and beside Tl and U. In our tests it moved some heavy elements' by next to nothing, and Bi's in Bi₂Se₃ by over half.", "We haven't compared a gradient at Tl1 and Tl2 with measurement, so the known error doesn't cover it.", "The gradients are those of the magnetic state, whose order, uneven filling of the orbitals or slight distortion can give a site a gradient or an asymmetry that the structure's symmetry forbids. Where it makes a site's atoms differ, the largest is given.", "The remaining notes are on the crystal's structure and ground state.", "A real form can lie above another if it is made at high pressure or temperature. DFT can also misrank two forms, as r²SCAN puts rutile above anatase, and hcp Co above bcc.", "The ground state's moments on uranium are the spins alone, without the orbital moments that spin–orbit coupling brings. The real moments on uranium, and their order, may be quite different, or they may vanish.", "In our tests on UO₂, CeO₂ and CeF₃, the gap in r²SCAN+U was about 1 to 3 eV too narrow (against the measured gaps in Chen and Kaltsoyannis, J. Phys. Chem. C 126, 11426, 2022; Lukens et al., Chemical Science, 2023; and Itoh et al., Journal of Luminescence, 2009).", "With spin–orbit coupling a gap in r²SCAN+U is usually too narrow, so it needn't be nearer the real one than the gap without.", "r²SCAN+U can choose the wrong magnetic order, or give one to a crystal that really has none."], "caution": "Some of these results are doubtful; see the notes after them.", "values": {"sites": {"Tl1": {"Vzz_1e21_V_per_m2": 3.94, "asymmetry": 0.93}, "Tl2": {"Vzz_1e21_V_per_m2": -4.0, "asymmetry": 0.64}, "U1": {"Vzz_1e21_V_per_m2": null}, "U2": {"Vzz_1e21_V_per_m2": null}, "F1": {"Vzz_1e21_V_per_m2": 2.6, "asymmetry": 0.29, "Vzz_axis": "towards a neighbouring U"}, "F2": {"Vzz_1e21_V_per_m2": 3.39, "asymmetry": 0.28, "Vzz_axis": "towards a neighbouring U"}, "F3": {"Vzz_1e21_V_per_m2": 4.32, "asymmetry": 0.51, "Vzz_axis": "at 25° to its shortest bond (to U)"}, "F4": {"Vzz_1e21_V_per_m2": -3.15, "asymmetry": 0.63, "Vzz_axis": "at 70° to its shortest bond (to U)"}, "F5": {"Vzz_1e21_V_per_m2": 6.66, "asymmetry": 0.3, "Vzz_axis": "towards a neighbouring U"}, "F6": {"Vzz_1e21_V_per_m2": -3.8, "asymmetry": 0.67, "Vzz_axis": "at 83° to its shortest bond (to U)"}, "F7": {"Vzz_1e21_V_per_m2": -3.49, "asymmetry": 0.59, "Vzz_axis": "at 68° to its shortest bond (to U)"}, "F8": {"Vzz_1e21_V_per_m2": 4.27, "asymmetry": 0.63, "Vzz_axis": "at 24° to its shortest bond (to U)"}, "F9": {"Vzz_1e21_V_per_m2": 2.87, "asymmetry": 0.32, "Vzz_axis": "towards a neighbouring U"}, "F10": {"Vzz_1e21_V_per_m2": 2.64, "asymmetry": 0.82, "Vzz_axis": "towards a neighbouring U"}}}, "structure": {"cell": {"a": 8.162, "b": 13.892, "c": 8.251, "beta": 100.69}, "sites": [["Tl", "4e", 0.2155, 0.0151, 0.3114], ["Tl", "4e", 0.2816, 0.0139, 0.7868], ["U", "4e", 0.063, 0.7491, 0.5569], ["U", "4e", 0.495, 0.7494, 0.4217], ["F", "4e", 0.0442, 0.5959, 1.0233], ["F", "4e", 0.0285, 0.1077, 0.897], ["F", "4e", 0.0264, 0.1941, 0.2112], ["F", "4e", 0.2169, 0.6908, 0.8281], ["F", "4e", 0.2201, 0.2247, 0.5111], ["F", "4e", 0.2821, 0.6498, 0.4962], ["F", "4e", 0.3436, 0.6875, 0.1543], ["F", "4e", 0.4056, 0.2033, 0.8084], ["F", "4e", 0.4174, 0.103, 0.1045], ["F", "4e", 0.4842, 0.0951, 0.5576]], "relaxed_in": "r²SCAN+U (U = 1 eV on uranium)", "starting_structure": "a measured one from the Crystallography Open Database"}, "ground_state": {"method": "r²SCAN+U", "program": "dft", "energy_above_hull_meV_per_atom": 7, "magnetic_order": "ferromagnetic", "kind_of_order_is_decided_in_this_method": false}, "notes_on_the_results": {"notes": ["In 10²¹ V/m², Vzz comes out as −22.8 (asymmetry 0.82) at U1 and +24.9 (asymmetry 0.87) at U2. That isn't given as a value, since the f shell may be partly filled, and this calculation can't be relied on for which of its orbitals are filled.", "By Löwdin's projections, F3's p orbital along the axis of Vzz holds 1.80 electrons, and the two across it 1.87 each on average; F5's p orbital along the axis of Vzz holds 1.78 electrons, and the two across it 1.89 each on average; F8's p orbital along the axis of Vzz holds 1.79 electrons, and the two across it 1.87 each on average. These counts move charge from anions to cations, so they compare only between sites with like neighbours, and to about 0.03 electron. In our tests an imbalance of under 0.2 electron followed the gradient poorly.", "Where the asymmetry is near 1, Vzz's sign and axis say little.", "The remaining notes are on the crystal's structure and ground state.", "The crystal lies 7 meV per atom above another structure of this formula, in space group P2_1/c too but with its atoms arranged differently.", "The magnetic order is undecided, since the lowest states are too close to rank with confidence.", "The electrons with a U may settle in several states, and this is the lowest that a search found in this cell.", "The ground state's band edges weren't searched for again with spin–orbit coupling, so its gap with that may be too wide."]}, "run_times": {"this_property": ["r²SCAN+U single point with electric field gradients (56 atoms, 48 k-points, spin-polarised): 5.5 min on 16 vCPUs (AMD EPYC).", "r²SCAN+U single point (56 atoms, 48 k-points, spin-polarised): 5.9 min on 16 vCPUs (AMD EPYC).", "Together these used 3.0 vCPU-hours."]}}